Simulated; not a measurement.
{"fragment": "Ti", "formula": "Ti", "covered_by": "Al(CH3)*, 8 in the cell, or 5.7 a nm²", "face": "Al₃Ti(110)", "about": "Part of a network of reactions for the thermal atomic layer deposition of Al3Ti on itself. The slab was cut from the crystal at rev-vdW-DF2's lattice (a = 3.833, c = 8.610 Å), and is 8.1 Å thick, with its lowest 57% of atoms held and Al outermost. In rev-vdW-DF2 it had the lowest surface energy of 23 endings of 9 low-index faces that aren't polar, each in its smallest cell, at chemical potentials midway between those of the film's equilibria with its two neighbouring solids. In rev-vdW-DF2's tests of this slab with Cl, CO and an adatom, a finer k-mesh than the energies' moved an energy of adsorption by up to 0.03 eV (1.9%), a wider cell (where the site was the same) by 0.007 eV (0.5%), and more held layers by 0.07 eV (4.5%), where the percentages are of those energies' mean size.", "method": "Plane-wave PAW DFT in our DFT code. rev-vdW-DF2 made the structures and vibrations, from starts that learned potentials proposed, and r²SCAN+rVV10, optB88-vdW and RPBE are single points on those structures. optB88-vdW is close kin to rev-vdW-DF2, so their agreement shows little. RPBE has no dispersion, so it binds large fragments too weakly, to the slab and to each other. A star marks what is adsorbed. Energies are electronic, with no zero-point energy unless they say so. PET-MAD ran with D3 dispersion. The slab is Al66Ti18, with its lowest 48 atoms held, in a cell of 1.40 nm² by 25 Å, with a dipole correction. Its k-mesh is 2×2 shifted for structures and 3×3 shifted for energies, which are extrapolated from a Gaussian smearing of 0.2 eV. Each energy had a search for lower electronic states. rev-vdW-DF2's also tested for a magnet, and the other methods have spin only where it found one. In a bond or a structure the slab's atoms are marked (s) and the layer's (l), and z is from the slab's highest atom under the layer alone. Atoms count as bonded within 1.22 times the sum of their covalent radii plus 0.1 Å, and hollows of different stacking aren't told apart. Wavenumbers are with the slab held still, so by the reduced mass the stretch of a bond to one of its atoms is too low, by up to about half where that atom is much the lighter. The layer is held still too, so the stretch of a heavy atom's bond to one of its light atoms can be several times too low. The layer's copies are spectators, and whatever the equation names is added to them. Every structure has that same count, which stay whole on the slab but are arranged anew, and its energy is taken against the layer alone, as its own search arranged it, which needn't be the lowest way. What is added can squeeze the spectators into the rest of a small cell, which can cost more than on a wide face at this coverage. Only a metal atom that is added, bare or in a complex, may bond to spectators, and not if one of its ligands is their like. Any other bond to one counts as another species, and so as another step. Whether such a layer would form, or last at a process's temperature, isn't tested here.", "the_layer_alone_in_rev-vdW-DF2": {"copies_by_their_bonds": {"Al to 5 Al": 3, "Al to 4 Al and 1 Ti": 2, "Al to 2 Al": 2, "Al to 3 Al and 1 Ti": 1}, "contacts_of_bonding_length_between_copies": {"Al–Al": 6}}, "known_errors": ["Against 9 binding energies of H, O and small molecules on Ru, Rh and Ir, derived from measurements, the mean absolute error was 0.33 eV (29% of the mean size) in rev-vdW-DF2, 0.49 (43%) in r²SCAN+rVV10, 0.33 (29%) in optB88-vdW and 0.29 (25%) in RPBE. In rev-vdW-DF2, all of them were too strong. RPBE's error is mostly that of NH₃ and two alkanes, which it binds too weakly or not at all. In rev-vdW-DF2, 7 differences between them of over 0.2 eV (0.61 on average) were 25% off, and 100% had the right sign. So rev-vdW-DF2 missed our pass mark (0.2 eV and 25%, with differences under 50% off and 85% right in sign). Trends between faces are barely tested. No measured case had a halogen, a precursor or a large ligand, or was on Mo or a compound.", "That check is of clean faces. Among spectators only two values were checked, water's binding among O on Ru and CO's barrier to burning among O on Rh (with 0.44 of a layer, against the measured 0.5), and the mean absolute error was 0.18 eV (20% of the mean size) in rev-vdW-DF2, 0.33 (37%) in r²SCAN+rVV10, 0.18 (21%) in optB88-vdW and 0.27 (30%) in RPBE. These are too few for a pass.", "A lower arrangement may exist. A fragment that is no step's reactant has seldom had such a start.", "Of 161 random states and tops on covered faces, a search twice as long from another seed found one lower by over 0.1 eV for 29 (18%), by 1.12 eV at most, and only a higher one for 25. It found one for 1 of the 2 that had none.", "In 14 random cases with no spin in the narrower cells, VASP's r²SCAN+rVV10 gave the saddles' heights over their two ends within 0.008 eV of this program's on average (1.0% of their mean size), and 0.04 eV at worst."], "search": "The learned potential PET-MAD relaxed 68 starts, and then 32 changes to the lowest. Some were set aside, as a spectator broke up (1 start). Another learned potential relaxed the lowest again. DFT relaxed 5 of the proposed structures.", "reaction": "Ti(solid) → Ti*", "its_energy_eV": {"covered": {"rev-vdW-DF2": -0.2, "r²SCAN+rVV10": -0.43, "optB88-vdW": -0.1, "RPBE": -0.13, "range": "0.33 eV, 153% of their mean size (0.33 eV without RPBE)", "signs": "agree"}, "clean": {"rev-vdW-DF2": 0.8, "r²SCAN+rVV10": 0.58, "optB88-vdW": 0.79, "RPBE": 0.67}}, "rise_from_the_clean_face_eV": {"rev-vdW-DF2": -1.0, "r²SCAN+rVV10": -1.0, "optB88-vdW": -0.89, "RPBE": -0.81, "range": "0.19 eV, 21% of their mean size (0.11 eV without RPBE)", "signs": "agree"}, "in_rev-vdW-DF2": {"bonded": "Ti to 5 Al; Ti to a spectator's C (×2); Ti to a spectator's Al (×2)", "bonded_on_the_clean_face": "Ti to 4 Al and 1 Ti", "bonds_to_the_slab_Å": {"Ti1–Al(s)": [2.69, 2.75, 2.78, 2.79, 2.79]}, "bader_charge_e": 0.95, "work_function_eV": {"the_layer_alone": 4.33, "with_it": 4.03}, "wavenumbers_cm-1": "140 215 238", "to_the_nearest_spectators_Å": ["Ti1–C(l) 2.40", "Ti1–Al(l) 3.02", "Ti1–Al(l) 3.07", "Ti1–C(l) 2.47", "Ti1–Al(l) 4.19"], "structure_Å": "Ti1 0.00 0.00 1.15; Al(s) 0.03 0.02 -1.53; Al(s) -1.29 2.08 -0.10; Al(s) 1.33 -2.08 -0.13; Al(s) 1.36 2.04 -0.16; Al(s) -1.29 -2.09 -0.17; C(l) -1.68 -0.24 2.85; Al(l) -3.02 -0.04 1.24; Al(l) 3.07 -0.09 1.26; C(l) 1.77 0.13 2.88; Al(l) 0.17 4.18 1.11"}, "run_times": ["a search for a fragment's layers with the learned potential PET-MAD (194 atoms): 8,854 s on 16 vCPUs (AMD EPYC).", "anneals by molecular dynamics, and relaxations with a learned potential, and not DFT (124 atoms): 138 s on one shared H100.", "relaxations with a learned potential, and not DFT, 2 runs (124 to 125 atoms): 2 s each on one shared H100.", "rev-vdW-DF2 relaxation of a slab in our DFT code, 10 runs (124 to 125 atoms): 202 to 400 s each on 16 vCPUs (AMD EPYC, Intel Xeon).", "rev-vdW-DF2 single point on a slab in our DFT code, with a search for lower electronic states, 6 runs (124 to 125 atoms): 28 to 377 s each on 16 vCPUs (AMD EPYC, Intel Xeon).", "a search for a fragment's poses with the learned potential PET-MAD (85 atoms): 118 s on 16 vCPUs (Intel Xeon).", "a search for a fragment's poses among spectators with the learned potential PET-MAD (125 atoms): 851 s on 16 vCPUs (Intel Xeon).", "r²SCAN+rVV10 single point on a slab in our DFT code, with a search for lower electronic states, 3 runs (124 to 125 atoms): 91 to 127 s each on 16 vCPUs (AMD EPYC).", "optB88-vdW single point on a slab in our DFT code, with a search for lower electronic states, 3 runs (124 to 125 atoms): 47 to 274 s each on 16 vCPUs (AMD EPYC, Intel Xeon).", "RPBE single point on a slab in our DFT code, with a search for lower electronic states, 3 runs (124 to 125 atoms): 32 to 40 s each on 16 vCPUs (AMD EPYC, Intel Xeon).", "rev-vdW-DF2 force constants of an adsorbate by finite differences in our DFT code (125 atoms): 90 s on 16 vCPUs (AMD EPYC)."]}